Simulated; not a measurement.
{"formula": "Zn4Si2O7(OH)2·H2O", "space_group": "Imm2", "property": "phonon spectrum", "method": {"name": "harmonic phonons by finite displacements in r²SCAN", "program": "Our DFT code for the forces and phonopy 4.13 for the interpolation, with our own scripts for the force constants and sums", "known_error": "In our tests of r²SCAN, 11 of 136 crystals with a measured structure had an imaginary mode, and in 7 crystals whose lowest mode was at 20i to 73i cm⁻¹, VASP's lay within 9 cm⁻¹ of it."}, "notes": ["The force constants are from frozen waves at 5 distinct wavevectors, on a superlattice that is at least 10 Å across.", "The LO–TO splitting is from Born charges and ε∞ found by perturbation theory in our DFT code with r²SCAN.", "The optical frequencies at Γ are without the shift of the longitudinal modes.", "The zone's boundary is listed only where a wave doubles the cell.", "The dispersion's lines are in the reciprocal axes of the conventional cell, and run from Γ up to the wave that doubles the primitive cell. A point with * is interpolated, which is least sure for the lowest branches, and can make a real mode imaginary. At ζ = 0 the longitudinal modes have their shift for that direction.", "A negative frequency is an imaginary one.", "Wavevectors q are in the reciprocal axes of the conventional cell. After ≡ comes the shortest equivalent one.", "The remaining notes are on the crystal's structure and ground state.", "The gap in r²SCAN is typically 20 to 30% too narrow, by our tests."], "caution": "Some of these results are doubtful; see the notes after them.", "structure": {"cell": {"a": 8.423, "b": 10.719, "c": 5.089}, "sites": [["Zn", "8e", 0.2029, 0.1623, 0], ["H", "4c", 0.3778, 0, 0.1736], ["H", "4c", 0.411, 0, 0.6481], ["Si", "4d", 0, 0.1465, 0.507], ["O", "2a", 0, 0, 0.5937], ["O", "2b", 0, 0.5, 0.0269], ["O", "4c", 0.3042, 0, 0.0276], ["O", "4d", 0, 0.165, 0.191], ["O", "8e", 0.1599, 0.2061, 0.6343]], "relaxed_in": "r²SCAN", "starting_structure": "a measured one from the Crystallography Open Database"}, "values": {"has_imaginary_modes": true, "most_imaginary_frequency_cm-1": -96, "most_imaginary_at": "q = (0, 1/2, 1/2)", "highest_frequency_cm-1": 3727, "optical_frequencies_at_gamma_cm-1": [66, 72, 79, 105, 111, 121, 131, 132, 133, 138, 156, 165, 167, 169, 189, 205, 216, 219, 231, 249, 275, 276, 322, 340, 362, 379, 391, 394, 430, 434, 454, 507, 519, 520, 553, 556, 565, 574, 593, 600, 609, 672, 767, 861, 926, 929, 935, 938, 941, 984, 999, 1085, 1661, 3644, 3683, 3699, 3725], "highest_longitudinal_frequency_at_gamma_cm-1": 3727, "frequencies_at_zone_boundary_cm-1": {"q = (0, 1/2, 1/2)": [-96, 52, 69, 70, 87, 99, 102, 110, 118, 121, 126, 137, 146, 147, 150, 163, 176, 177, 185, 224, 230, 250, 284, 296, 321, 328, 332, 346, 360, 393, 407, 422, 427, 461, 505, 519, 520, 536, 562, 573, 582, 596, 610, 612, 682, 774, 868, 923, 934, 952, 964, 973, 981, 1012, 1083, 1664, 3656, 3677, 3704, 3727], "q = (1/2, 0, 1/2)": [-77, 60, 71, 81, 88, 96, 101, 102, 111, 114, 126, 133, 138, 155, 162, 167, 176, 180, 183, 219, 232, 254, 269, 289, 324, 330, 345, 351, 356, 391, 404, 417, 431, 464, 500, 516, 531, 532, 561, 567, 590, 596, 606, 615, 680, 773, 867, 922, 934, 952, 956, 968, 998, 1008, 1082, 1662, 3655, 3677, 3705, 3726], "q = (0, 0, 1) ≡ (0, 1, 0)": [21, 51, 57, 64, 71, 91, 95, 99, 116, 119, 132, 143, 147, 148, 154, 170, 184, 199, 214, 214, 218, 224, 256, 266, 314, 326, 336, 342, 378, 403, 405, 417, 428, 475, 499, 516, 526, 565, 567, 569, 576, 580, 610, 613, 686, 767, 883, 915, 932, 935, 942, 959, 996, 1000, 1112, 1662, 3644, 3683, 3700, 3725], "q = (1/2, 1/2, 0)": [47, 49, 60, 70, 73, 84, 86, 104, 105, 135, 136, 146, 152, 157, 162, 165, 176, 194, 205, 209, 222, 226, 253, 263, 289, 322, 345, 357, 388, 393, 402, 426, 442, 457, 506, 524, 528, 550, 562, 569, 582, 593, 609, 614, 679, 766, 868, 926, 934, 938, 945, 974, 980, 1006, 1103, 1661, 3644, 3683, 3704, 3725]}, "dispersion_cm-1": {"(ζ, 0, 0)": {"ζ = 0": [0, 0, 0, 67, 72, 79, 108, 111, 121, 131, 132, 133, 138, 157, 165, 167, 169, 190, 205, 216, 219, 232, 275, 276, 278, 322, 340, 362, 391, 394, 394, 430, 439, 454, 507, 519, 520, 553, 560, 565, 593, 597, 609, 619, 672, 767, 861, 926, 935, 938, 941, 984, 999, 1003, 1085, 1661, 3644, 3683, 3708, 3725], "ζ = 1/2*": [48, 51, 64, 75, 77, 83, 88, 99, 106, 128, 130, 139, 148, 157, 166, 175, 179, 197, 198, 205, 218, 226, 260, 270, 293, 323, 343, 356, 389, 395, 399, 428, 429, 462, 501, 520, 541, 544, 562, 566, 583, 593, 611, 614, 679, 767, 868, 924, 934, 936, 947, 968, 999, 1001, 1097, 1661, 3644, 3683, 3705, 3725], "ζ = 1": [21, 51, 57, 64, 71, 91, 95, 99, 116, 119, 132, 143, 147, 148, 154, 170, 184, 199, 214, 214, 218, 224, 256, 266, 314, 326, 336, 342, 378, 403, 405, 417, 428, 475, 499, 516, 526, 565, 567, 569, 576, 580, 610, 613, 686, 767, 883, 915, 932, 935, 942, 959, 996, 1000, 1112, 1662, 3644, 3683, 3700, 3725]}, "(0, ζ, 0)": {"ζ = 0": [0, 0, 0, 66, 77, 79, 105, 111, 121, 131, 133, 137, 138, 156, 167, 169, 170, 189, 205, 216, 231, 235, 249, 276, 282, 322, 340, 363, 379, 391, 394, 434, 449, 454, 507, 519, 526, 553, 556, 574, 593, 600, 602, 625, 672, 767, 885, 926, 929, 935, 938, 954, 984, 1009, 1121, 1661, 3644, 3683, 3699, 3725], "ζ = 1/2*": [31, 33, 47, 69, 75, 83, 97, 107, 116, 125, 130, 140, 143, 153, 158, 175, 176, 192, 199, 216, 227, 233, 252, 272, 299, 323, 341, 353, 377, 397, 397, 427, 441, 465, 504, 519, 522, 558, 558, 574, 586, 593, 606, 615, 682, 766, 884, 920, 934, 936, 937, 956, 990, 1005, 1116, 1662, 3644, 3683, 3699, 3725], "ζ = 1": [21, 51, 57, 64, 71, 91, 95, 99, 116, 119, 132, 143, 147, 148, 154, 170, 184, 199, 214, 214, 218, 224, 256, 266, 314, 326, 336, 342, 378, 403, 405, 417, 428, 475, 499, 516, 526, 565, 567, 569, 576, 580, 610, 613, 686, 767, 883, 915, 932, 935, 942, 959, 996, 1000, 1112, 1662, 3644, 3683, 3700, 3725]}, "(0, 0, ζ)": {"ζ = 0": [0, 0, 0, 66, 72, 79, 105, 114, 121, 131, 132, 133, 139, 156, 165, 167, 169, 189, 205, 219, 221, 231, 249, 275, 303, 331, 340, 362, 379, 391, 395, 430, 434, 457, 507, 519, 520, 556, 565, 574, 579, 593, 600, 609, 683, 773, 861, 926, 929, 935, 941, 984, 999, 1009, 1085, 1667, 3651, 3683, 3699, 3727], "ζ = 1/2*": [-95, 62, 63, 72, 77, 108, 108, 110, 112, 125, 127, 130, 134, 151, 162, 163, 170, 173, 185, 221, 234, 252, 278, 299, 321, 330, 332, 347, 358, 395, 406, 418, 428, 464, 499, 519, 527, 534, 566, 570, 573, 596, 611, 615, 681, 774, 867, 921, 935, 956, 961, 965, 996, 1006, 1084, 1664, 3656, 3677, 3704, 3727], "ζ = 1": [21, 51, 57, 64, 71, 91, 95, 99, 116, 119, 132, 143, 147, 148, 154, 170, 184, 199, 214, 214, 218, 224, 256, 266, 314, 326, 336, 342, 378, 403, 405, 417, 428, 475, 499, 516, 526, 565, 567, 569, 576, 580, 610, 613, 686, 767, 883, 915, 932, 935, 942, 959, 996, 1000, 1112, 1662, 3644, 3683, 3700, 3725]}}, "density_of_states": {"bin_width_cm-1": 200, "percent_of_modes": [30, 19, 20, 7, 12, 3, 0, 0, 2, 0, 0, 0, 0, 0, 0, 0, 0, 0, 7], "percent_imaginary": 1.2}, "mean_frequency_cm-1": null, "zero_point_energy_meV_per_atom": null, "vibrational_entropy_J_per_K_mol_atoms": null, "isochoric_heat_capacity_J_per_K_mol_atoms": null}, "measured": ["The measured heat capacity is 16.2 J/(K·mol of atoms), at 298 K, by relaxation calorimetry (Geiger and Dachs, American Mineralogist, 2009).", "The measured standard entropy is 18.48 J/(K·mol of atoms), from heat capacities by relaxation calorimetry (Dachs and Geiger, European Journal of Mineralogy, 2009).", "A measured heat capacity is at constant pressure, and so tends to lie above one at constant volume. It also includes any share of the spins and of the conduction electrons.", "A measured entropy includes any share of the spins and of the conduction electrons, and what expansion adds, which a value at a fixed volume leaves out."], "ground_state": {"method": "r²SCAN", "program": "our DFT code", "energy_above_hull_meV_per_atom": 14, "magnetic_order": "none"}, "notes_on_the_results": {"notes": ["There are imaginary modes at 2 of the 5 wavevectors that were calculated. The lowest calculated mode is 96i cm⁻¹ at q = (0, 1/2, 1/2). It has 69% of its kinetic energy on O and 26% on H. H moves furthest. So the crystal would distort at 0 K, unless zero-point motion prevents it. Heat can make such a structure stable, which harmonic phonons can't show.", "The sums over the modes don't count as values, since they need every mode to be real. With every imaginary mode, which is 1.2% of all, taken as a real one of the same size, the sums over the zone give a mean frequency of 659 cm⁻¹, a zero-point energy of 122.5 meV per atom, and at 298 K an entropy of 18.5 and a heat capacity of 16.1 J/(K·mol of atoms). The lowest gap in the spectrum runs from 407 to 417 cm⁻¹."]}, "run_times": {"this_property": ["Our DFT code, r²SCAN single point, 37 runs (20 atoms, 64 k-points): 15 to 25 s each on 4 vCPUs (AMD EPYC), summing to 12 min.", "Our DFT code, r²SCAN single point, 115 runs (40 atoms, 32 k-points): 8 to 17 s each on 16 vCPUs, summing to 25 min.", "Our DFT code, r²SCAN DFPT permittivity and Born charges with their ground state (20 atoms, 45 k-points, further k-points of its own for the field's response): 13 s on 16 vCPUs (AMD EPYC).", "phonopy, phonon spectrum and thermal properties from given force constants (20 atoms): 6 s on 4 vCPUs (AMD EPYC).", "phonopy, phonon density of states from given force constants (20 atoms): 4 s on 4 vCPUs (AMD EPYC).", "phonopy, phonon dispersion from given force constants (20 atoms): 2 s on 4 vCPUs (AMD EPYC).", "Together these used 7.5 vCPU-hours."]}}